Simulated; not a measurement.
{"formula": "Ga2Al2GeO8", "space_group": "C2/m", "property": "orbital make-up of the electronic states", "method": {"name": "r²SCAN, with Löwdin's projections of the states", "program": "our DFT code", "known_error": "In our tests on 61 crystals, our DFT code and VASP agreed within 0.05 eV on a centre and 1 point on a share nine times in ten, but another choice of orbitals often changes a share by 10 to 60% of itself, and typically moves a centre by 0.1 eV, or by 0.3 for an early metal's d and 0.7 for a metal's p."}, "notes": ["Our DFT code projects the states on free atoms' orbitals, made orthogonal by Löwdin's method, and our own script averages over energy, so counts and shares are approximate.", "A shell's centre is the mean energy of the middle 80% of its filled states, over all its element's atoms, and its marks are the means around their 10% and 90% points. Its count includes its share of the bonds, so a formally empty shell has one too.", "What a shell has below the lowest energy that is counted, as in the 2s bands of N, O and F, is left out, so its count can be short.", "Energies are from the valence-band top, and states are counted down to −12 eV, or −17 for Ga 4s and Ge 4s. A shell may have gaps between its marks, so its centre is a mean and needn't be a level. Weight in a distant band can pull a mark far out, and the centre too.", "The shares of the highest filled and the lowest empty state are means over any states that are degenerate with them. Those within 0.3 eV can differ, since a flatter band nearby can outweigh that state.", "The remaining notes are on the crystal's structure and ground state.", "The gap in r²SCAN is typically 20 to 30% too narrow, by our tests."], "caution": "Some of these results are doubtful; see the notes after them.", "values": {"filled_shells": {"Ga 4s": {"electrons_per_atom": 0.5, "centre_eV": -5.85, "lower_mark_eV": -7.0, "upper_mark_eV": -3.6}, "Ga 4p": {"electrons_per_atom": 0.7, "centre_eV": -3.74, "lower_mark_eV": -5.6, "upper_mark_eV": -1.8}, "Al 3p": {"electrons_per_atom": 0.6, "centre_eV": -3.74, "lower_mark_eV": -5.8, "upper_mark_eV": -1.8}, "Ge 4s": {"electrons_per_atom": 0.6, "centre_eV": -7.73, "lower_mark_eV": -8.5, "upper_mark_eV": -5.4}, "Ge 4p": {"electrons_per_atom": 1.0, "centre_eV": -4.52, "lower_mark_eV": -6.2, "upper_mark_eV": -2.7}, "O 2p": {"electrons_per_atom": 5.1, "centre_eV": -2.68, "lower_mark_eV": -5.8, "upper_mark_eV": -0.7}}, "shares_within_0.3_eV_of_the_valence_band_top_percent": {"O 2p": 97, "Ga 4p": 1, "the rest": 2}, "shares_within_0.3_eV_of_the_conduction_band_bottom_percent": {"Ga 4s": 21, "Ge 4s": 19, "O 2p": 8, "Al 3p": 2, "Ga 4p": 1, "the rest": 49}, "shares_of_the_highest_filled_state_percent": {"O 2p": 98, "the rest": 1}, "shares_of_the_lowest_empty_state_percent": {"Ga 4s": 23, "Ge 4s": 19, "O 2p": 5, "Al 3p": 1, "the rest": 52}}, "structure": {"cell": {"a": 12.064, "b": 2.965, "c": 9.266, "beta": 124.79}, "sites": [["Ga", "4i", 0.237, 0, 0.6386], ["Al", "4i", 0.4648, 0, 0.285], ["Ge", "2a", 0, 0, 0], ["O", "4i", 0.1021, 0, 0.6945], ["O", "4i", 0.1658, 0, 0.2123], ["O", "4i", 0.3583, 0, 0.5413], ["O", "4i", 0.4462, 0, 0.0819]], "relaxed_in": "r²SCAN", "starting_structure": "a calculated one from the Open Quantum Materials Database"}, "ground_state": {"method": "r²SCAN", "program": "our DFT code", "energy_above_hull_meV_per_atom": 23, "magnetic_order": "none"}, "notes_on_the_results": {"notes": ["The rest of the states lies in shells that aren't named, such as most elements' outer s, or in no orbital, as between the atoms. At the conduction-band bottom it is so large that the named shells are a poor description.", "The remaining notes are on the crystal's structure and ground state.", "Another structure of this formula, one from OQMD in space group C2/m too but with its atoms arranged differently, lies 18 meV per atom below the crystal."]}, "run_times": {"this_property": ["Our DFT code, r²SCAN single point with density of states (13 atoms, 9×9×9 k-mesh, 20×20×20 k-mesh for the density of states): 92 s on 16 vCPUs (AMD EPYC)."]}}